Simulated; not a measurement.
{"formula": "Ti3O3N2", "space_group": "Cm", "property": "electronic permittivity and Born charges", "method": {"name": "HSE06 perturbation theory, with the ions held, on the structure from r²SCAN", "program": "dft", "known_error": "In our tests of HSE06 on 19 crystals without moments, the electronic permittivity was typically 2% from the measured one, and at worst 35% too low."}, "notes": ["The indices and the reflectance, at normal incidence, hold well below the gap and above the vibrations, and the polarisability is by Clausius and Mossotti's relation. A single permittivity is a mean over directions, and the single index and the reflectance follow from the mean electronic permittivity. The principal indices are listed lowest first, and the birefringence is their spread.", "Tensors have x along a and y in the plane of a and b, and a Born tensor is that of the atom at its site's listed position, with a row for each direction of the field. An element's sites are numbered in the structure's order.", "The structure's stability wasn't tested in HSE06.", "The remaining notes are on the crystal's structure and ground state.", "The gap in r²SCAN is typically 20 to 30% too narrow, by our tests."], "caution": "Some of these results are doubtful; see the notes after them.", "structure": {"cell": {"a": 9.694, "b": 3.821, "c": 9.836, "beta": 90.53}, "sites": [["Ti", "2a", 0, 0, 0], ["Ti", "2a", 0.0014, 0, 0.3748], ["Ti", "2a", 0.0543, 0, 0.6832], ["Ti", "2a", 0.6549, 0, 0.1916], ["Ti", "2a", 0.7138, 0, 0.4907], ["Ti", "2a", 0.7195, 0, 0.8739], ["O", "2a", 0.5389, 0, 0.0047], ["O", "2a", 0.6077, 0, 0.6855], ["O", "2a", 0.807, 0, 0.0492], ["O", "2a", 0.8089, 0, 0.3159], ["O", "2a", 0.8961, 0, 0.8117], ["O", "2a", 0.9017, 0, 0.5518], ["N", "2a", 0.0918, 0, 0.1791], ["N", "2a", 0.1591, 0, 0.8622], ["N", "2a", 0.1647, 0, 0.5137], ["N", "2a", 0.5487, 0, 0.3611]], "relaxed_in": "r²SCAN", "starting_structure": "a calculated one from the Alexandria database"}, "values": {"electronic_permittivity": 6.9, "refractive_index": 2.63, "principal_refractive_indices": [2.435, 2.624, 2.81], "birefringence": 0.376, "reflectance_below_the_gap": 0.201, "electronic_polarisability_Å3_per_formula_unit": 14.4, "electronic_permittivity_tensor": [[5.93, 0, 0.07], [0, 7.9, 0], [0.07, 0, 6.88]], "born_charges_e": [{"site": "Ti1", "mean": 5.62, "tensor": [[5.48, 0, 0.5], [0, 5.37, 0], [0.24, 0, 6.0]]}, {"site": "Ti2", "mean": 5.55, "tensor": [[5.16, 0, -0.26], [0, 6.62, 0], [-0.04, 0, 4.87]]}, {"site": "Ti3", "mean": 5.84, "tensor": [[4.58, 0, -0.01], [0, 4.91, 0], [-0.09, 0, 8.03]]}, {"site": "Ti4", "mean": 5.28, "tensor": [[4.04, 0, -0.21], [0, 6.1, 0], [-0.52, 0, 5.71]]}, {"site": "Ti5", "mean": 5.45, "tensor": [[5.51, 0, 0.08], [0, 6.56, 0], [0.6, 0, 4.28]]}, {"site": "Ti6", "mean": 5.45, "tensor": [[5.62, 0, 0.39], [0, 6.21, 0], [0.29, 0, 4.52]]}, {"site": "O1", "mean": -3.01, "tensor": [[-1.88, 0, -0.04], [0, -4.72, 0], [0.07, 0, -2.43]]}, {"site": "O2", "mean": -2.98, "tensor": [[-1.45, 0, -0.14], [0, -4.42, 0], [-0.07, 0, -3.08]]}, {"site": "O3", "mean": -2.92, "tensor": [[-4.32, 0, 0.42], [0, -1.07, 0], [0.59, 0, -3.38]]}, {"site": "O4", "mean": -2.74, "tensor": [[-4.49, 0, -0.66], [0, -0.86, 0], [-0.81, 0, -2.86]]}, {"site": "O5", "mean": -2.97, "tensor": [[-4.73, 0, 0.69], [0, -0.95, 0], [1.18, 0, -3.22]]}, {"site": "O6", "mean": -3.08, "tensor": [[-4.75, 0, -0.66], [0, -1.09, 0], [-1.25, 0, -3.4]]}, {"site": "N1", "mean": -3.83, "tensor": [[-1.68, 0, -0.38], [0, -5.45, 0], [-0.49, 0, -4.37]]}, {"site": "N2", "mean": -3.88, "tensor": [[-2.46, 0, -0.15], [0, -5.33, 0], [0.16, 0, -3.84]]}, {"site": "N3", "mean": -3.9, "tensor": [[-2.28, 0, 0.3], [0, -5.82, 0], [0.2, 0, -3.58]]}, {"site": "N4", "mean": -3.88, "tensor": [[-2.34, 0, 0.13], [0, -6.05, 0], [-0.07, 0, -3.23]]}]}, "ground_state": {"method": "r²SCAN", "program": "dft", "energy_above_hull_meV_per_atom": 10, "magnetic_order": "none"}, "notes_on_the_results": {"notes": ["Those differ slightly, which adds to the error of any difference between the runs, and can by itself fail a check.", "The field's k-mesh was a little too coarse. So HSE06's response is corrected by two thirds of the change that r²SCAN shows from that mesh to a converged one, since HSE06's electronic permittivity changed by about that share in our tests. Uncorrected, the mean electronic permittivity is 6.79."]}, "run_times": {"this_property": ["HSE06 single point (16 atoms, 24 k-points): 11 s on 16 vCPUs (AMD EPYC).", "HSE06 DFPT permittivity and Born charges with their ground state (16 atoms, 24 k-points): 10 min on 16 vCPUs (AMD EPYC).", "r²SCAN DFPT permittivity and Born charges with their ground state (16 atoms, 24 k-points): 29 s on 16 vCPUs (AMD EPYC).", "r²SCAN DFPT permittivity and Born charges with their ground state (16 atoms, 80 k-points, further k-points of its own for the field's response): 20 s on 16 vCPUs (AMD EPYC).", "Together these used 3.0 vCPU-hours."]}}